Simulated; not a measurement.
{"formula": "RuIrF6", "space_group": "P312", "property": "electric field gradients and quadrupole couplings", "method": {"name": "r²SCAN", "program": "dft", "known_error": "These runs use the DFT code's usual PAW data, as the ground state did."}, "notes": ["The gradients are for atoms at rest. Vzz is the tensor's principal value of largest size. A coupling is the size of eQVzz/h, for the isotope's tabulated quadrupole moment Q (Stone, IAEA, INDC(NDS)-0833, 2021).", "Spin–orbit coupling is left out, which can move the gradients at and beside Ir. In our tests it moved some heavy elements' by next to nothing, and Bi's in Bi₂Se₃ by over half.", "The gradients are those of the magnetic state, whose order, uneven filling of the orbitals or slight distortion can give a site a gradient or an asymmetry that the structure's symmetry forbids. Where it makes a site's atoms differ, the largest is given. An NQR line leaves out the hyperfine field of that order, which would split it.", "The gradient at Ru depends on how its open d shell is filled, which spin–orbit coupling, left out here, can change. In our tests on four salts of Fe with nearly degenerate d orbitals, the splittings were mostly 1.6 to 3 times too large.", "The remaining notes are on the crystal's structure and ground state.", "With spin–orbit coupling a gap in r²SCAN is usually too narrow, so it needn't be nearer the real one than the gap without.", "The magnetic orders were compared without spin–orbit coupling, which is strong on Ru, and can change which is lowest.", "r²SCAN can choose the wrong magnetic order, or give one to a crystal that really has none."], "caution": "The crystal's structure or ground state is in some doubt; see the notes after the results.", "structure": {"cell": {"a": 4.882, "c": 4.582}, "sites": [["Ru", "1a", 0, 0, 0], ["Ir", "1d", "1/3", "2/3", 0.5], ["F", "6l", 0.3395, 0.0098, 0.2532]], "relaxed_in": "r²SCAN", "starting_structure": "a calculated one from the Alexandria database"}, "values": {"sites": {"Ru": {"Vzz_1e21_V_per_m2": 18.1, "asymmetry": 0.0, "isotope": "101Ru", "quadrupole_coupling_size_MHz": 201, "highest_NQR_line_MHz": 60.3}, "Ir": {"Vzz_1e21_V_per_m2": -1.09, "asymmetry": 0.0, "Vzz_axis": "along c", "isotope": "191Ir", "quadrupole_coupling_size_MHz": 21.6, "highest_NQR_line_MHz": 10.8}, "F": {"Vzz_1e21_V_per_m2": 17.2, "asymmetry": 0.44}}}, "ground_state": {"method": "r²SCAN", "program": "dft", "energy_above_hull_meV_per_atom": 34, "magnetic_order": "antiferromagnetic"}, "notes_on_the_results": {"notes": ["By Löwdin's projections in the DFT code, Ir's d orbitals hold 7.10 electrons, and dxy + dx²−y² − (dxz + dyz)/2 − dz² is −0.04, with z along the axis of Vzz. These counts move charge from anions to cations, so they compare only between sites with like neighbours, and to about 0.03 electron. A positive imbalance makes Vzz more positive, but uneven p orbitals, which aren't counted, often outweigh it.", "The gradient at Ir is less sure than the known error says.", "The remaining notes are on the crystal's structure and ground state.", "Without a U, the gap in r²SCAN of a compound with moments on an open d shell can be several times too narrow."]}, "run_times": {"this_property": ["r²SCAN single point with electric field gradients (16 atoms, 256 k-points, spin-polarised): 4.5 min on 4 vCPUs (Intel Xeon).", "r²SCAN single point (16 atoms, 256 k-points, spin-polarised): 7 s on 16 vCPUs (AMD EPYC).", "Together these used 20 vCPU-minutes."]}}